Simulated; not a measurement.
{"material": "amorphous SiO₂/largely crystalline HfO₂ with an oxide layer of 50% Po and 50% Y, at 3.6×10¹⁴ cations/cm²", "family": "thinner and thicker dipole layers between amorphous silica and largely crystalline hafnia", "design": {"dopant": "Y", "codopant": "Po", "share": 50, "cations": 4}, "added_cations_1e14_per_cm2": {"Po": 1.81, "Y": 1.81}, "method": "Learned potentials made this structure. NEP89 quenched the two films, and PET-MAD relaxed them, and then, with every mass set to 25 u, melted the middle of the stack at 5000 K, held it at 3200 K for 4.5 ps, cooled it to 1400 K in 9 ps and then to 100 K, and relaxed it. r²SCAN at 500 eV (PAW, Γ point, dipole correction) then relaxed it for up to 12 steps, towards 0.12 eV/Å. Atoms tagged 0 stayed where the potentials put them, and those tagged 2 moved as one body. The undoped stacks' and crystalline oxides' values were calculated beforehand in the DFT code, with the same PAW files. A threshold shift is the vacuum step of a blank, which is the same stack with a layer of HfO₂, less this stack's. The blank's layer has as many cations as this one. What HSE06 adds to the blank is taken from a blank with eight. No cell was tested for whether bonds still join the silica to the hafnia.", "check_against_measurements": "At this dose the method failed its check. With La, Al and Y, mean shifts from the blank were 0.165 V off, where predicting no shift gives 0.166, though the three came out in the measured order. From the stack with no layer, which wasn't the check's zero, they were 0.05 V off. The measured values were interpolated or scaled from other doses, and the other elements and quantities are unchecked at this one. No measured shift was compared for Po. Measured with Y alone, in other stacks: −0.14 V for 0.1 nm of its oxide, and −0.22 V for 0.7 nm (Zheng et al., IEEE Transactions on Electron Devices, 2022).", "limits": "There is no silicon channel, gate metal or fixed charge, and the layer was put at the interface by hand. The potentials have no explicit long-range electrostatics. PET-MAD's energies favour large dipoles more than r²SCAN's do, so it probably exaggerates differences between layers. The slab's free faces can set its gap. The melt's height is fixed by an assumed volume for each oxide, which the added thickness mostly repeats.", "note": "This is one small glass. Its step scatters from glass to glass by 0.6 to 1.2 V, depending on the layer, so only the mean of many is a prediction. A state's shares are as the DFT code divides it among the atoms, and another division would give other shares.", "zero_of_the_shifts": "The blank only adds HfO₂ to HfO₂, which should shift nothing, yet its vacuum step lies 0.21 ± 0.05 V from that of the stack with no layer, for an unknown cause. So the zero of these shifts is unsure by about that much, and those from the blank were mostly more negative than the measured ones.", "threshold_shift_of_all_cells_V": {"mean": -0.517, "standard_error": 0.073, "cells": 127, "mean_from_the_stack_with_no_layer": -0.297}, "r2SCAN": {"vacuum_step_hafnia_less_silica_eV": -0.883, "slab_gap_eV": 3.069, "highest_filled_state_shares": {"O": 0.95, "Si": 0.0, "Hf": 0.04, "Po": 0.0, "Y": 0.0}, "lowest_empty_state_shares": {"O": 0.44, "Si": 0.02, "Hf": 0.02, "Po": 0.51, "Y": 0.0}, "threshold_shift_V": -0.992, "largest_force_left_eV_per_angstrom": 0.127, "dopants": {"Po": {"effective_coordination_number": 3.53, "oxygen_bond_angstrom": 2.041, "share_of_its_oxygens_on_Si": 0.5, "share_of_its_oxygens_on_Hf": 0.75}, "Y": {"effective_coordination_number": 5.71, "oxygen_bond_angstrom": 2.328, "share_of_its_oxygens_on_Si": 0.38, "share_of_its_oxygens_on_Hf": 0.85}}, "Si_O_Si_bridges": 41, "oxygens_on_one_Si": 14, "O_O_bonds": 0}, "structure_from_the_learned_potentials": {"cell_angstrom": [10.5, 10.5, 28.0], "elements": "O Si Si Si O O O Si O O O Si Si O Si O Si Si Si O Si O O Si O O O Si Si O O O O O Si O O Si O O Si O O O O Si O O Si O O O O Si O Si O O O Si Si O O Si O O O O O O O O Hf O O Hf O O O O Hf O O Hf Hf O Hf O O O Hf O Hf O O O O O Hf O Hf O O O Hf O O Hf O O Hf Hf O O Hf O O O O Hf Hf O O O O Hf O Hf O O Hf O O O Hf O O O Hf O Hf O O Hf O O Po O O O Y O O Y Po", "tags": "11100011111001000110111001011001110001011000001100101011000001110010000121212211121221122211111221212111221211112122221122111122221211222222112111111111111", "positions_angstrom": [[1.761, 9.434, 13.954], [4.439, 6.206, 13.805], [6.461, 7.289, 9.26], [1.159, 3.825, 6.058], [6.919, 7.622, 6.074], [6.469, 1.469, 6.295], [10.346, 3.891, 9.871], [9.889, 2.515, 10.697], [9.961, 10.176, 15.381], [9.202, 1.94, 14.128], [6.232, 8.945, 12.84], [8.874, 3.632, 6.383], [10.361, 4.846, 8.559], [4.347, 10.012, 11.406], [3.841, 4.795, 5.862], [1.033, 4.197, 7.645], [7.846, 0.888, 6.972], [7.277, 1.186, 10.013], [3.273, 10.459, 10.206], [4.77, 3.497, 5.463], [6.856, 5.655, 11.782], [10.388, 0.992, 10.381], [9.818, 8.246, 13.474], [8.081, 8.376, 6.957], [1.217, 0.791, 8.294], [6.544, 4.1, 11.479], [1.856, 8.238, 7.475], [0.27, 9.05, 14.514], [0.67, 10.376, 9.517], [8.982, 2.022, 6.677], [10.392, 9.069, 8.927], [5.556, 6.164, 12.625], [7.086, 10.353, 10.901], [8.195, 6.242, 12.465], [2.26, 1.358, 7.192], [3.602, 4.779, 7.461], [3.718, 9.927, 8.685], [0.04, 2.69, 13.718], [2.317, 4.683, 5.269], [8.304, 2.307, 10.555], [5.328, 3.101, 11.07], [7.567, 8.204, 8.517], [1.594, 2.268, 6.043], [10.159, 4.002, 5.432], [4.715, 6.122, 5.54], [6.066, 3.047, 6.346], [5.618, 8.247, 10.244], [5.833, 1.9, 10.098], [0.318, 7.854, 7.951], [0.245, 6.421, 8.724], [1.846, 9.65, 10.384], [8.157, 9.908, 6.416], [0.253, 6.004, 12.523], [4.162, 3.597, 8.403], [10.408, 2.974, 12.128], [5.865, 9.391, 11.353], [7.372, 3.883, 5.822], [3.384, 2.216, 8.004], [7.768, 0.681, 8.558], [3.17, 9.232, 7.309], [5.41, 7.195, 6.55], [4.244, 3.894, 10.032], [7.039, 6.178, 10.243], [9.493, 6.626, 13.351], [5.585, 6.609, 8.065], [2.811, 0.039, 6.415], [2.941, 1.404, 10.792], [9.612, 7.793, 6.83], [8.996, 4.578, 7.706], [4.389, 8.449, 6.618], [5.712, 3.369, 7.918], [3.805, 2.242, 14.898], [4.168, 10.349, 22.302], [9.363, 5.406, 17.843], [5.64, 10.35, 20.917], [3.291, 10.149, 18.673], [2.875, 8.607, 22.674], [8.16, 6.848, 20.723], [6.236, 3.241, 16.539], [4.28, 10.064, 14.9], [8.166, 4.911, 15.898], [8.163, 3.349, 20.724], [6.913, 8.538, 19.116], [4.168, 3.35, 22.305], [6.752, 5.102, 21.209], [2.392, 10.006, 16.882], [5.7, 2.947, 14.541], [5.635, 6.851, 20.915], [0.069, 1.599, 22.725], [0.068, 8.601, 22.727], [8.622, 1.213, 15.861], [4.237, 4.788, 14.603], [5.977, 3.266, 18.44], [6.985, 1.577, 19.078], [1.751, 5.055, 19.085], [2.914, 10.351, 20.716], [5.316, 8.598, 22.73], [4.308, 1.8, 18.482], [9.42, 3.349, 22.305], [4.584, 7.499, 14.769], [1.501, 5.104, 21.203], [1.82, 3.461, 16.892], [8.941, 3.033, 16.672], [4.155, 8.444, 18.661], [1.505, 1.602, 21.202], [0.384, 6.853, 20.912], [6.721, 1.064, 14.573], [6.755, 1.6, 21.21], [7.229, 10.431, 16.757], [7.115, 4.295, 14.329], [7.911, 10.206, 18.6], [7.986, 6.745, 18.47], [5.64, 3.351, 20.918], [6.891, 5.003, 19.113], [1.504, 8.602, 21.2], [0.389, 10.352, 20.911], [0.066, 5.101, 22.728], [5.313, 5.101, 22.731], [2.857, 6.938, 16.794], [2.869, 3.188, 18.584], [9.418, 6.85, 22.305], [8.166, 10.344, 20.724], [4.329, 4.682, 18.437], [0.778, 8.166, 15.827], [1.415, 1.846, 14.031], [0.326, 9.435, 17.456], [2.912, 3.352, 20.721], [9.422, 10.348, 22.304], [8.126, 5.102, 22.678], [8.129, 1.602, 22.68], [2.894, 8.532, 15.52], [2.872, 5.106, 22.674], [1.546, 1.746, 19.104], [2.995, 6.585, 13.044], [6.753, 8.6, 21.208], [2.908, 6.86, 20.719], [0.387, 3.352, 20.912], [2.876, 1.603, 22.673], [4.165, 6.852, 22.303], [5.316, 1.6, 22.731], [3.346, 6.496, 18.581], [7.137, 6.38, 16.748], [8.126, 8.6, 22.681], [2.388, 3.622, 14.941], [9.63, 0.594, 17.773], [2.476, 3.866, 12.765], [1.978, 5.414, 11.719], [4.915, 2.505, 12.529], [1.54, 8.951, 19.037], [9.271, 6.123, 14.838], [3.177, 1.019, 13.059], [9.243, 8.474, 18.137], [0.404, 4.011, 14.568], [10.328, 3.572, 18.249], [6.199, 9.508, 14.841]]}, "structure_after_r2SCAN": {"cell_angstrom": [10.5, 10.5, 28.0], "elements": "O Si Si Si O O O Si O O O Si Si O Si O Si Si Si O Si O O Si O O O Si Si O O O O O Si O O Si O O Si O O O O Si O O Si O O O O Si O Si O O O Si Si O O Si O O O O O O O O Hf O O Hf O O O O Hf O O Hf Hf O Hf O O O Hf O Hf O O O O O Hf O Hf O O O Hf O O Hf O O Hf Hf O O Hf O O O O Hf Hf O O O O Hf O Hf O O Hf O O O Hf O O O Hf O Hf O O Hf O O Po O O O Y O O Y Po", "tags": "11100011111001000110111001011001110001011000001100101011000001110010000121212211121221122211111221212111221211112122221122111122221211222222112111111111111", "positions_angstrom": [[1.69, 9.356, 13.75], [4.546, 6.062, 13.969], [6.466, 7.268, 9.24], [1.159, 3.825, 6.058], [6.919, 7.622, 6.074], [6.469, 1.469, 6.295], [10.336, 3.876, 9.848], [9.844, 2.529, 10.676], [9.948, 9.999, 15.307], [9.173, 1.598, 13.985], [6.303, 8.719, 12.707], [8.874, 3.632, 6.383], [10.361, 4.846, 8.559], [4.343, 9.92, 11.395], [3.841, 4.795, 5.862], [1.033, 4.197, 7.645], [7.846, 0.888, 6.972], [7.241, 1.176, 9.999], [3.277, 10.428, 10.204], [4.77, 3.497, 5.463], [6.76, 5.567, 11.741], [10.382, 1.007, 10.385], [9.693, 8.264, 13.265], [8.081, 8.376, 6.957], [1.217, 0.791, 8.294], [6.444, 4.014, 11.475], [1.856, 8.238, 7.475], [0.219, 8.956, 14.328], [0.66, 10.387, 9.521], [8.982, 2.022, 6.677], [10.392, 9.069, 8.927], [5.439, 6.052, 12.602], [7.062, 10.343, 10.893], [8.107, 6.124, 12.426], [2.26, 1.358, 7.192], [3.602, 4.779, 7.461], [3.718, 9.927, 8.685], [-0.097, 2.544, 13.66], [2.317, 4.683, 5.269], [8.262, 2.308, 10.512], [5.22, 3.01, 11.057], [7.567, 8.204, 8.517], [1.594, 2.268, 6.043], [10.159, 4.002, 5.432], [4.715, 6.122, 5.54], [6.066, 3.047, 6.346], [5.586, 8.232, 10.162], [5.778, 1.85, 10.061], [0.318, 7.854, 7.951], [0.245, 6.421, 8.724], [1.836, 9.638, 10.38], [8.157, 9.908, 6.416], [0.205, 6.134, 12.194], [4.162, 3.597, 8.403], [10.25, 3.017, 12.129], [5.871, 9.33, 11.302], [7.372, 3.883, 5.822], [3.384, 2.216, 8.004], [7.768, 0.681, 8.558], [3.17, 9.232, 7.309], [5.41, 7.195, 6.55], [4.192, 3.871, 10.028], [6.967, 6.122, 10.222], [9.454, 6.634, 13.156], [5.585, 6.609, 8.065], [2.811, 0.039, 6.415], [2.97, 1.362, 10.8], [9.612, 7.793, 6.83], [8.996, 4.578, 7.706], [4.389, 8.449, 6.618], [5.712, 3.369, 7.918], [3.718, 2.081, 14.832], [4.172, 9.93, 22.108], [9.49, 5.02, 17.69], [5.645, 9.931, 20.723], [3.308, 9.732, 18.492], [2.88, 8.188, 22.48], [8.165, 6.429, 20.529], [6.126, 2.646, 16.422], [4.196, 9.739, 14.531], [8.604, 4.664, 15.679], [8.168, 2.93, 20.53], [6.942, 8.108, 18.912], [4.172, 2.931, 22.111], [6.756, 4.683, 21.015], [2.431, 9.632, 16.681], [5.698, 2.771, 14.467], [5.64, 6.432, 20.721], [0.073, 1.18, 22.531], [0.073, 8.182, 22.534], [8.498, 0.965, 15.727], [4.317, 4.587, 14.599], [5.977, 2.861, 18.295], [6.965, 1.161, 18.904], [1.748, 4.643, 18.91], [2.919, 9.932, 20.523], [5.32, 8.179, 22.536], [4.257, 1.345, 18.358], [9.424, 2.93, 22.112], [4.834, 7.273, 14.988], [1.506, 4.685, 21.009], [1.743, 3.097, 16.758], [8.9, 2.693, 16.589], [4.143, 8.013, 18.449], [1.51, 1.183, 21.008], [0.388, 6.434, 20.718], [6.64, 0.832, 14.4], [6.76, 1.181, 21.016], [7.184, 10.078, 16.587], [7.262, 3.958, 14.365], [7.906, 9.798, 18.421], [8.049, 6.335, 18.273], [5.644, 2.932, 20.724], [6.91, 4.601, 18.899], [1.509, 8.183, 21.007], [0.393, 9.932, 20.718], [0.071, 4.682, 22.534], [5.318, 4.682, 22.537], [2.75, 6.567, 16.56], [2.861, 2.773, 18.403], [9.422, 6.431, 22.111], [8.17, 9.925, 20.531], [4.298, 4.284, 18.206], [0.748, 7.955, 15.545], [1.374, 1.841, 13.845], [0.311, 9.145, 17.274], [2.917, 2.933, 20.527], [9.427, 9.929, 22.11], [8.131, 4.683, 22.485], [8.133, 1.183, 22.486], [2.851, 8.207, 15.283], [2.877, 4.687, 22.48], [1.486, 1.37, 18.907], [3.016, 6.676, 13.459], [6.758, 8.181, 21.014], [2.913, 6.44, 20.525], [0.392, 2.933, 20.719], [2.881, 1.184, 22.48], [4.169, 6.433, 22.109], [5.321, 1.181, 22.537], [3.278, 6.09, 18.344], [7.368, 6.001, 16.499], [8.131, 8.18, 22.487], [2.314, 3.446, 14.877], [9.588, 0.265, 17.671], [2.299, 4.099, 12.806], [2.108, 5.732, 11.849], [4.818, 2.393, 12.498], [1.535, 8.583, 18.829], [9.445, 6.098, 14.632], [3.133, 0.775, 13.079], [9.275, 8.112, 17.922], [0.122, 3.794, 14.67], [10.289, 3.081, 18.208], [6.148, 9.29, 14.684]]}, "run_times": ["melt and quench of 2 cells with the learned potential PET-MAD, 64 runs (155 atoms): 2,011 to 4,575 s each on 4 vCPUs (AMD EPYC, Intel Xeon).", "r²SCAN relaxation, 128 runs (155 atoms): 317 to 1,698 s each on 16 vCPUs (AMD EPYC, Intel Xeon).", "HSE06 single point, 4 runs (155 atoms): 602 to 861 s each on 16 vCPUs (AMD EPYC)."]}